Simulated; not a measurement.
{"formula": "Co2GeF8", "space_group": "P-1", "property": "orbital make-up of the electronic states", "method": {"name": "r²SCAN+U (U = 2.3 eV on Co), with Löwdin's projections of the states", "program": "our DFT code", "known_error": "In our tests on eleven compounds of Cr to Ni, VASP's U, which acts on other orbitals than our DFT code's, gave the d states 1 to 9 points more of the valence edge, in one made the lowest empty state another band's, and moved the d states' centre up by up to 0.4 eV and the anion's p down by up to 0.6 in the five where those were compared, while another choice of orbitals often changes a share by 10 to 60% of itself."}, "notes": ["Our DFT code projects the states on free atoms' orbitals, made orthogonal by Löwdin's method, and our own script averages over energy, so counts and shares are approximate.", "A shell's centre is the mean energy of the middle 80% of its filled states, over all its element's atoms, and its marks are the means around their 10% and 90% points. Its count includes its share of the bonds, so a formally empty shell has one too.", "What a shell has below the lowest energy that is counted, as in the 2s bands of N, O and F, is left out, so its count can be short.", "Energies are from the valence-band top, and states are counted down to −12 eV, or −17 for Ge 4s. A shell may have gaps between its marks, so its centre is a mean and needn't be a level. Weight in a distant band can pull a mark far out, and the centre too.", "The U lowers the filled states of the shell that it acts on and raises the empty ones, so these figures depend on its size.", "The shares of the highest filled and the lowest empty state are means over any states that are degenerate with them. Those within 0.3 eV can differ, since a flatter band nearby can outweigh that state.", "The rest of the states lies in shells that aren't named, such as most elements' outer s, or in no orbital, as between the atoms. Most metals' empty p shells aren't projected on, so their neighbours' counts and shares take in part of that weight.", "The remaining notes are on the crystal's structure and ground state.", "The crystal's structure is within 0.1 Å of space group C2/m.", "In our tests on five chlorides and bromides, the gap in r²SCAN with a U was up to 1.5 eV too narrow. We have tested no fluoride, whose gap may be several eV too narrow.", "r²SCAN+U can choose the wrong magnetic order, or give one to a crystal that really has none.", "With a U, an order of the d orbitals can distort a crystal far more than it really does."], "caution": "The crystal's structure or ground state is in some doubt; see the notes after the results.", "structure": {"cell": {"a": 4.255, "b": 5.566, "c": 5.596, "alpha": 73.04, "beta": 88.71, "gamma": 88.12}, "sites": [["Co", "2i", 0.2553, 0.3744, 0.3792], ["Ge", "1a", 0, 0, 0], ["F", "2i", 0.2205, 0.0938, 0.7097], ["F", "2i", 0.2275, 0.7107, 0.0979], ["F", "2i", 0.2562, 0.6003, 0.604], ["F", "2i", 0.2591, 0.1576, 0.1504]], "relaxed_in": "r²SCAN+U (U = 2.3 eV on Co)", "starting_structure": "a calculated one from the Alexandria database"}, "values": {"filled_shells": {"Co 3d": {"electrons_per_atom": 7.1, "centre_eV": -2.13, "lower_mark_eV": -5.1, "upper_mark_eV": -0.1}, "Ge 4s": {"electrons_per_atom": 0.5, "centre_eV": -9.12, "lower_mark_eV": -9.3, "upper_mark_eV": -8.0}, "Ge 4p": {"electrons_per_atom": 0.7, "centre_eV": -6.24, "lower_mark_eV": -6.8, "upper_mark_eV": -3.9}, "F 2p": {"electrons_per_atom": 5.7, "centre_eV": -3.86, "lower_mark_eV": -6.3, "upper_mark_eV": -2.0}}, "shares_within_0.3_eV_of_the_valence_band_top_percent": {"Co 3d": 87, "F 2p": 13}, "shares_within_0.3_eV_of_the_conduction_band_bottom_percent": {"Co 3d": 95, "F 2p": 3, "Ge 4s": 1, "the rest": 1}, "shares_of_the_highest_filled_state_percent": {"Co 3d": 86, "F 2p": 13}, "shares_of_the_lowest_empty_state_percent": {"Co 3d": 96, "F 2p": 2, "Ge 4s": 1, "the rest": 1}}, "ground_state": {"method": "r²SCAN+U", "program": "our DFT code", "energy_above_hull_meV_per_atom": 68, "magnetic_order": "antiferromagnetic"}, "notes_on_the_results": {"notes": ["The remaining notes are on the crystal's structure and ground state.", "The crystal's relaxation began in space group C2/m with 11 atoms in the primitive cell, and didn't keep that symmetry.", "The electrons with a U may settle in several states, and this is the lowest that a search found in this cell."]}, "run_times": {"this_property": ["Our DFT code, r²SCAN+U single point with density of states (22 atoms, 80 k-points, 891-point k-mesh for the density of states, spin-polarised): 5.3 min on 16 vCPUs (AMD EPYC)."]}}